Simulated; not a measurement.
{"formula": "Cs2LaInBr6", "space_group": "P2_1/c", "property": "effective masses", "method": {"name": "r²SCAN+rVV10 without spin–orbit coupling or phonons, as the bare bands' conductivity masses, averaged over each edge's carriers at 300 K", "program": "The DFT code and BoltzTraP2 26.3.1"}, "notes": ["A carrier's mass is the harmonic mean over directions.", "The distance to the next band is the least at one k-point, among the states within 0.1 eV of the edge.", "A density-of-states mass gives the effective density of states at 300 K, and can lie under the conductivity mass where a band isn't parabolic.", "Spin–orbit coupling on its heavy atoms can change the masses markedly.", "Spin–orbit coupling splits a degenerate valence top, and can make the holes' density-of-states mass lighter.", "Values are capped at 50 mₑ. A heavier mass is only rough, and the interpolation's noise can make it far too light.", "Coordinates of k are in the reciprocal axes of the conventional cell.", "The remaining notes are on the crystal's structure and ground state.", "The gap of a halide in r²SCAN+rVV10 is typically 25 to 35% too narrow, by our tests."], "caution": "Some of these results are doubtful; see the notes after them.", "values": {"electron_mass_mₑ": "over 50", "electron_masses_by_direction_mₑ": {"normal to the ab plane": "over 50", "along a": "over 50", "along b": "over 50"}, "electron_density_of_states_mass_mₑ": 36, "effective_density_of_conduction_states_at_300_K_per_cm3": 5.4e+21, "conduction_bottom_at": "zone-boundary point k = (0.5, 0.5, −0.5)", "distance_to_the_next_conduction_band_eV": 0.0, "hole_mass_mₑ": 1.1, "hole_masses_by_direction_mₑ": {"at 6° from the normal to the ab plane": 0.87, "at 6° from a": 1.1, "along b": 1.3}, "hole_density_of_states_mass_mₑ": 1.8, "effective_density_of_valence_states_at_300_K_per_cm3": 5.9e+19, "valence_top_at": "zone-boundary point k = (0, 0.5, 0.5)", "distance_to_the_next_valence_band_eV": 0.0}, "structure": {"cell": {"a": 7.75, "b": 8.824, "c": 13.986, "beta": 121.93}, "sites": [["Cs", "4e", 0.2878, 0.0871, 0.746], ["La", "2a", 0, 0, 0], ["In", "2d", 0.5, 0, 0.5], ["Br", "4e", 0.1516, 0.0196, 0.2409], ["Br", "4e", 0.2092, 0.7072, 0.0434], ["Br", "4e", 0.3584, 0.1714, 0.0407]], "relaxed_in": "r²SCAN+rVV10", "starting_structure": "a calculated one from the Alexandria database"}, "ground_state": {"method": "r²SCAN+rVV10", "program": "dft", "energy_above_hull_meV_per_atom": 47, "magnetic_order": "none"}, "notes_on_the_results": {"notes": ["Electrons, whose edge lies at the zone-boundary point k = (0.5, 0.5, −0.5): 83 mₑ normal to the ab plane, 150 along a and 160 along b, with a harmonic mean of 120. Their density-of-states mass, with all bands and valleys, is 36.1 mₑ. Two bands meet at the edge, to within 5 meV.", "Two bands meet at the valence top, to within 5 meV.", "HSE06 puts the conduction bottom at zone-boundary point k = (0.5, 0, 0), so the electrons' masses may differ from these.", "With spin–orbit coupling the conduction bottom is at Γ, so the electrons' masses may differ from these."], "on_the_method": {"known_error": "We have no test on bands as narrow as its electrons', whose masses depend strongly on the functional, and whose real carriers often hop as small polarons, while in our tests the holes' masses of nine semiconductors were 13% off HSE06's."}}, "run_times": {"this_property": ["r²SCAN+rVV10 single point with band energies, 6 runs (20 atoms, 12 k-points): from 10 s (bands at 25 k-points) to 1.8 min (bands at 320 k-points) on 16 vCPUs, summing to 3.7 min.", "BoltzTraP2, band interpolation and Boltzmann transport (20 atoms, 20 bands, 434 irreducible k-points): 11 s on 4 vCPUs (Intel Xeon).", "Together these used 60 vCPU-minutes."]}}